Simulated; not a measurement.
{"formula": "Lu4Po3S4", "space_group": "C2/m", "property": "orbital make-up of the electronic states", "method": {"name": "r²SCAN+rVV10, with Löwdin's projections of the states", "program": "our DFT code", "known_error": "In our tests on 61 crystals, our DFT code and VASP agreed within 0.05 eV on a centre and 1 point on a share nine times in ten, but another choice of orbitals often changes a share by 10 to 60% of itself, and typically moves a centre by 0.1 eV, or by 0.3 for an early metal's d and 0.7 for a metal's p."}, "notes": ["Our DFT code projects the states on free atoms' orbitals, made orthogonal by Löwdin's method, and our own script averages over energy, so counts and shares are approximate.", "A shell's centre is the mean energy of the middle 80% of its filled states, over all its element's atoms, and its marks are the means around their 10% and 90% points. Its count includes its share of the bonds, so a formally empty shell has one too.", "Energies are from the valence-band top, and states are counted down to −12 eV, or −17 for Lu 5d, Po 6p and S 3p. A shell may have gaps between its marks, so its centre is a mean and needn't be a level. Weight in a distant band can pull a mark far out, and the centre too.", "The shares of the highest filled and the lowest empty state are means over any states that are degenerate with them. Those within 0.3 eV can differ, since a flatter band nearby can outweigh that state.", "The rest of the states lies in shells that aren't named, such as most elements' outer s, or in no orbital, as between the atoms. Most metals' empty p shells aren't projected on, so their neighbours' counts and shares take in part of that weight.", "The d shell of Lu is wide enough to take in part of the neighbours' states, so its weight in the filled states can be too high.", "r²SCAN puts Lu's filled 4f levels too high, so their centre is too shallow.", "These states are calculated without spin–orbit coupling, which would split Lu 4f and Po 6p, and could mix or swap the make-up of the band edges.", "The remaining notes are on the crystal's structure and ground state.", "Nearly all the compounds of Po from which the hull is built are copies of like elements' compounds, so a missing competing phase is likelier than usual.", "The ground state's two gaps alone don't show whether spin–orbit coupling has inverted the bands.", "Without spin–orbit coupling, the gap in r²SCAN+rVV10 of a compound of Pb, Bi or Po can be far wider than the real one, as it is in PbTe and Bi₂Te₃.", "With spin–orbit coupling a gap in r²SCAN+rVV10 is usually too narrow, unless the bands are inverted, so it needn't be nearer the real one than the gap without."], "values": {"filled_shells": {"Lu 5d": {"electrons_per_atom": 1.9, "centre_eV": null, "lower_mark_eV": null, "upper_mark_eV": -1.1}, "Lu 4f": {"electrons_per_atom": 14.0, "centre_eV": -4.87, "lower_mark_eV": -4.9, "upper_mark_eV": -4.8}, "Po 6p": {"electrons_per_atom": 4.3, "centre_eV": -2.09, "lower_mark_eV": -4.2, "upper_mark_eV": -0.5}, "S 3p": {"electrons_per_atom": 4.7, "centre_eV": -3.06, "lower_mark_eV": -4.7, "upper_mark_eV": -1.4}}, "shares_within_0.3_eV_of_the_valence_band_top_percent": {"Po 6p": 79, "Lu 5d": 10, "S 3p": 7, "the rest": 4}, "shares_within_0.3_eV_of_the_conduction_band_bottom_percent": {"Po 6p": 77, "Lu 5d": 15, "S 3p": 1, "the rest": 7}, "shares_of_the_highest_filled_state_percent": {"Po 6p": 81, "Lu 5d": 9, "S 3p": 6, "the rest": 4}, "shares_of_the_lowest_empty_state_percent": {"Po 6p": 73, "Lu 5d": 19, "S 3p": 1, "the rest": 7}}, "structure": {"cell": {"a": 6.597, "b": 13.797, "c": 6.583, "beta": 102.9}, "sites": [["Lu", "8j", 0.2348, 0.3369, 0.7416], ["Po", "2a", 0, 0, 0], ["Po", "4i", 0.3562, 0, 0.648], ["S", "4g", 0, 0.2803, 0], ["S", "4h", 0, 0.2114, 0.5]], "relaxed_in": "r²SCAN+rVV10", "starting_structure": "a guess, made by putting other elements into another crystal's structure, with its cell estimated from like compounds, by learned potentials and a fit to DFT's volumes"}, "ground_state": {"method": "r²SCAN+rVV10", "program": "our DFT code", "energy_above_hull_meV_per_atom": 6, "magnetic_order": "none"}, "notes_on_the_results": {"notes": ["Part of Lu 5d lies far down, among the s bands, which pull its lower mark down to −12.6 eV, and can pull its centre too, which comes out at −4.11 eV, so neither is given as a value."]}, "run_times": {"this_property": ["Our DFT code, r²SCAN+rVV10 single point with density of states (11 atoms, 100 k-points, 900-point k-mesh for the density of states): 79 s on 16 vCPUs (Intel Xeon)."]}}